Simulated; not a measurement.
{"film": "amorphous In–Zn oxide (In:Zn = 5:1)", "defect": "one added H", "method": "Plane-wave PAW DFT in VASP 6.6.1, with the potentials In_d, Ga_d_GW, Zn, O and H, at 450 eV, in a periodic amorphous cell of about 72 metal atoms, made self-consistent at the one k-point (¼, ¼, ¼). Each run begins with a rough one in PBEsol, which in a charged cell gives a BRMIX warning, as it starts from neutral atoms. Every run is a single point at a structure that r²SCAN relaxed in our DFT code, in a cell that a learned potential had quenched. A defect's structure is a minimum from a search about one site. It needn't be the lowest there, nor its charge the stable one. The cell has one defect for about 100 O, and a uniform background cancels any charge. Its O are matched to the perfect film's by the least movement, which also names any vacant site, and a distance from the defect is from the nearest of that site and its H. r²SCAN and LAK are meta-GGAs, and HSE06 is a screened hybrid. A quadrupole coupling, as NMR sees it, is C_Q = eQV_zz/h, where V_zz is the largest principal value in size of the electric field gradient at the nucleus, with the atoms at rest and no spin. η is that tensor's asymmetry, from 0 to 1, and near 1 the sign of C_Q means little. Q is 2.85783 for ²H, −25.58 for ¹⁷O, 772 for ¹¹⁵In, 107 for ⁷¹Ga and 122 for ⁶⁷Zn, in mb (Pyykkö, Mol. Phys. 116, 1328, 2018), the last good to 8%. The cores are frozen, so their polarisation is left out. The atoms described are any H, any hydroxyl's O, the nearest metal to any H on metal and, where electrons are trapped, the nearby metal or pair of metals whose spheres gain most s electrons in r²SCAN. Beside an H, those must also match the metals that hold the electrons in our DFT code. If that leaves no O or no metal, the most changed one is added, which is that within 4 Å whose 1s level the defect moves most, up or down. In, Ga and Zn count as bonded to O within 2.65, 2.35 and 2.5 Å, and to H within 2.45, 2.2 and 2.25, and H to O within 1.3.", "film's_making": "The film is modelled by 7 cubic, periodic and stoichiometric cells of 174 atoms, with no surface and no hydrogen of their own. A learned potential cooled each from a melt, at 30 K/ps from 1,900 to 700 K, at no pressure. Most compositions were cooled more slowly, but those like this one then tend to crystallise. 1 more of this film's cells was dropped for beginning to crystallise. r²SCAN relaxed the cells to zero pressure, though a cube keeps a shear stress of about 1 GPa, and aged them: it put a vacancy (neutral, and +2) or a proton at each O, or a hydride beside each metal atom, relaxed, undid that and relaxed again, and kept any form that was over 0.04 eV lower with no O–O or metal–metal bond. A wider search can still find lower ones. A sputtered or ALD film isn't made so, and its structure may differ.", "known_errors": "Against PySCF's r²SCAN with all electrons in 11 small molecules, the gradients at In, Ga and Zn were on average 10 to 12% too small with the usual potentials, and 2 to 4% with semicore ones, which free the next s and p shells. With either they were about 4% too small at O, and 3% too large at H. In four cells of amorphous InGaZnO₄, semicore potentials raised In's by 10%, Ga's by 9% and Zn's by 4%. No value here is corrected for that. In five defects' cells with the usual potentials, a cutoff of 600 eV or four k-points moved an element's in r²SCAN by under 1% on average. No larger cell was tried, and no second code has repeated a film.", "lab_check": "Against seven measured couplings of Zn, Ga and O in crystalline oxides and hydroxides, r²SCAN's median miss was 20%, which misses our bar of 15%, LAK's 20% and HSE06's 18%. r²SCAN's were 20 to 26% too small at three Ga, 43% at the one Zn, and up to 17% too large at three O. With semicore potentials, which we tried afterwards, its median miss was 18%. We found none at In or H, or in a film.", "series": "Quadrupole couplings: added H atoms in amorphous In–Zn oxide (In:Zn = 5:1)", "cell": {"name": "cell 4, site 96", "atoms_with_no_defect": "In60 Zn12 O102", "side_Å": 13.25, "film's_density_g/cm³": 6.63}, "charge": "+1", "hydrogen_is": "a hydroxyl", "atoms_within_4_Å_of_the_defect_or_described_below,_by_their_numbers_in_this_cell,_xyz_in_Å": "H 174: 0.00 0.00 0.00; O 103: 0.39 -0.12 -0.94; O 133: -0.46 0.32 1.48; O 114: -0.11 2.42 -0.65; In 48: -1.16 1.15 -1.99; In 50: 1.46 -2.09 -0.61; In 44: 1.83 1.67 -0.91; In 31: 1.54 0.49 2.25; Zn 71: -2.35 -1.53 -0.48; O 96: 1.97 -1.50 1.41; O 120: -0.58 -2.74 -0.73; In 18: -0.98 2.41 1.66; O 132: 2.87 0.95 0.71; O 94: -2.88 0.16 -1.34; In 39: -0.89 -1.25 2.94; O 145: -2.26 -2.00 1.41; O 153: 3.27 -1.16 -1.20; O 127: 1.00 2.58 2.66; O 137: 2.30 1.39 -2.89; O 95: 1.35 -2.11 -3.08", "about_this_form": ["The film doesn't go back once this defect is undone, so its changes include a lasting rearrangement."], "nuclei": [{"nucleus": "²H of atom 174", "is": "a hydroxyl's H", "neighbours_(and_how_many_O_each_metal_has)": "nearest O at 1.020 and 1.59 Å; its O has In at 2.26 Å (5 O), In at 2.26 Å (6 O), In at 2.30 Å (5 O)", "C_Q_MHz": {"r²SCAN": 0.149, "LAK": 0.145, "HSE06": 0.149}, "η": {"r²SCAN": 0.06, "LAK": 0.06, "HSE06": 0.06}}, {"nucleus": "¹⁷O of atom 103", "is": "a hydroxyl's O", "neighbours_(and_how_many_O_each_metal_has)": "In at 2.26 Å (5 O), In at 2.26 Å (6 O), In at 2.30 Å (5 O); H at 1.020 Å", "from_the_defect_Å": 1.02, "in_the_perfect_film": "Zn at 2.03 Å (5 O), In at 2.20 Å (5 O), In at 2.23 Å (5 O), In at 2.32 Å (6 O)", "moved_from_there_Å": 0.26, "in_the_perfect_film_in_r²SCAN": {"C_Q_MHz": 4.52, "η": 0.55}, "C_Q_MHz": {"r²SCAN": -3.46, "LAK": -3.84, "HSE06": -3.4}, "η": {"r²SCAN": 0.92, "LAK": 0.79, "HSE06": 0.97}}, {"nucleus": "¹¹⁵In of atom 31", "is": "the most changed metal within 4 Å", "neighbours": "O at 2.09, 2.15, 2.15, 2.19, 2.20 and 2.22 Å; nearest metal In at 3.07 Å", "from_the_defect_Å": 2.77, "in_the_perfect_film": "O at 2.10, 2.15, 2.17, 2.20, 2.22 and 2.25 Å; nearest metal In at 3.13 Å", "moved_from_there_Å": 0.12, "in_the_perfect_film_in_r²SCAN": {"C_Q_MHz": -139, "η": 0.63}, "C_Q_MHz": {"r²SCAN": -126, "LAK": -125, "HSE06": -133}, "η": {"r²SCAN": 0.62, "LAK": 0.61, "HSE06": 0.62}}], "other_atoms_within_4_Å": {"columns": "the atom (and its neighbours), its distance from the defect in Å, C_Q in MHz in the perfect film in r²SCAN, the same here in r²SCAN, LAK and HSE06, and η here in r²SCAN", "rows": ["O 133 (In3, was In3Zn) 1.59 2.45 -2.56 -2.42 -2.73 0.83", "O 114 (In4) 2.51 1.67 1.39 1.25 -1.55 0.96", "In 48 (5 O) 2.58 -141 127 128 134 0.62", "In 50 (6 O) 2.62 -182 -181 -180 -193 0.80", "In 44 (5 O) 2.64 -131 -177 -176 -188 0.70", "Zn 71 (4 O, was 5 O) 2.84 28.0 -22.2 -22.5 -23.0 0.25", "O 96 (In4) 2.85 -2.84 -2.53 -2.39 -2.64 0.71", "O 120 (In3Zn) 2.90 2.99 2.55 2.43 2.68 0.88", "In 18 (6 O) 3.09 -178 -151 -150 -158 0.47", "O 132 (In4) 3.11 2.81 2.84 2.69 2.95 0.20", "O 94 (In3Zn) 3.18 -3.32 -2.29 -2.19 -2.39 0.10", "In 39 (6 O) 3.32 -62 -111 -111 -119 0.52", "O 145 (In2Zn2) 3.33 -1.77 2.47 2.31 2.60 0.82", "O 153 (In2Zn, was In3Zn) 3.67 4.52 5.37 5.08 5.58 0.42", "O 127 (In4) 3.83 1.26 1.36 1.32 1.39 0.87", "O 137 (In2Zn2) 3.95 2.34 2.50 2.31 2.65 0.93", "O 95 (In4Zn) 3.97 -1.77 1.45 1.35 1.51 0.81"]}, "run_times": ["r²SCAN ground state, with core levels and field gradients, in VASP, 2 runs (174 to 175 atoms): 543 to 573 s each on 16 vCPUs (AMD EPYC, Intel Xeon).", "LAK ground state, with core levels and field gradients, in VASP (175 atoms): 880 s on 16 vCPUs (AMD EPYC).", "HSE06 ground state, with core levels and field gradients, in VASP (175 atoms): 2,844 s on 16 vCPUs (AMD EPYC)."]}